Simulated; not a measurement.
{"material": "amorphous Si₆₄La₃₆ oxide", "family": "silicate, aluminate and oxynitride glasses", "design": {"Al": 0, "Mg": 0, "Sr": 0, "La": 36, "Y": 0, "Sc": 0, "Ta": 0, "Ti": 0, "nitrogen": 0}, "nominal_atomic_percent": {"Si": 22.7, "La": 12.77, "O": 64.54}, "method": "A learned potential (a NEP fitted to r²SCAN) cooled 16 melts of about 401 atoms from 3840 K at 7 K/ps in LAMMPS. Anions were kept from pairing in the melts, and any percentage of N in the name is of the anions. The densities and neighbours are the potential's, at 300 K, over the 16 that stayed amorphous. The mean coordination counts the anions around a cation, which lie within 3.2 Å of La and 2.1 Å of Si. The neighbours are counted in the same way. The rest are means over small cells, which the potential quenched faster. r²SCAN in the DFT code relaxed the atoms without spin, in a cell whose volume the potential had set, and HSE06 was run on the result. A gap lies between a cell's highest filled and lowest empty levels at Γ, so tail and defect states count. The formation energy is from the elements' crystals and O₂ and N₂ molecules, with no correction. The quench is many orders of magnitude faster than any real melt's, and the glass has no hydrogen or pores, so a deposited film may be denser or lighter. This composition may crystallise or unmix when it is really melted.", "check_against_measurements": {"summary": "This method's density was compared with 56 measurements on bulk silicate, aluminate and oxynitride glasses, of which 23 were new after the potential's last refit. It was 4% low on average and 11% low at worst, in the only glass with Ta, and a change between two glasses was off by 3.7% (root mean square). Only one glass had Ti, and every one with nitrogen also had Mg, Sr, Sc, Y or La. The number density is the same quantity over the known mean mass, so it has the same errors. No deposited film was compared, and nor was any gap, formation energy or coordination number.", "properties": {"density": {"bar": "met", "least_change_taken_as_resolved": "8%"}, "number density": {"bar": "met", "least_change_taken_as_resolved": "8%"}}}, "density_g_per_cm3": {"mean": 3.84, "standard_error": 0.012}, "atoms_per_nm3": {"mean": 67.133, "standard_error": 0.179}, "mean_coordination": {"mean": 5.105, "standard_error": 0.011}, "formation_energy_ev_per_atom": {"mean": -3.211, "standard_error": 0.003}, "r2scan_gap_ev": {"mean": 4.608, "standard_error": 0.084}, "hse06_gap_ev": {"mean": 5.872, "standard_error": 0.072}, "each_glass_density_g_per_cm3": [3.845, 3.834, 3.884, 3.835, 3.784, 3.912, 3.868, 3.811, 3.853, 3.838, 3.846, 3.898, 3.789, 3.882, 3.709, 3.848], "neighbours": {"La": {"O": {"number": 7.062, "distance_angstrom": 2.567}}, "Si": {"O": {"number": 4.003, "distance_angstrom": 1.633}}}, "small_cells": {"asked": 6, "relaxed": 6, "with_hse06": 6, "whose_relaxation_ended_early": 0, "with_crystalline_order": 0}, "run_times": ["a learned potential's quench at 7 K/ps in LAMMPS, 4 melts to a run, 4 runs (398 to 403 atoms): 2,760 to 3,183 s each on 4 vCPUs (AMD EPYC, Intel Xeon).", "a learned potential's quench of 6 small cells in LAMMPS (79 atoms): 180 s on 4 vCPUs (Intel Xeon).", "r²SCAN relaxation, 6 runs (79 atoms): 43 to 125 s each on 16 vCPUs (AMD EPYC, Intel Xeon).", "r²SCAN single point, 6 runs (79 atoms): 5 to 10 s each on 16 vCPUs (AMD EPYC, Intel Xeon).", "HSE06 single point, 6 runs (79 atoms): 12 to 37 s each on 16 vCPUs (AMD EPYC, Intel Xeon)."]}